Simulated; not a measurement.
{"formula": "Tl2UPu2S6", "space_group": "C2/m", "property": "orbital make-up of the electronic states", "method": {"name": "r²SCAN+rVV10, with Löwdin's projections of the states", "program": "our DFT code", "known_error": "In our tests on 61 crystals, our DFT code and VASP agreed within 0.05 eV on a centre and 1 point on a share nine times in ten, but another choice of orbitals often changes a share by 10 to 60% of itself, and typically moves a centre by 0.1 eV, or by 0.3 for an early metal's d and 0.7 for a metal's p."}, "notes": ["Our DFT code projects the states on free atoms' orbitals, made orthogonal by Löwdin's method, and our own script averages over energy, so counts and shares are approximate.", "A shell's centre is the mean energy of the middle 80% of its filled states, over all its element's atoms, and its marks are the means around their 10% and 90% points. Its count includes its share of the bonds, so a formally empty shell has one too.", "Energies are from the valence-band top, and states are counted down to −12 eV, or −17 for Tl 6s, Tl 6p, U 6d, Pu 6d and S 3p. A shell may have gaps between its marks, so its centre is a mean and needn't be a level. Weight in a distant band can pull a mark far out, and the centre too.", "In reality the 5f states of U and Pu are much changed by spin–orbit coupling and by correlation, which are left out, so their figures are only a rough guide.", "The shares of the highest filled and the lowest empty state are means over any states that are degenerate with them. Those within 0.3 eV can differ, since a flatter band nearby can outweigh that state.", "The rest of the states lies in shells that aren't named, such as most elements' outer s, or in no orbital, as between the atoms. Most metals' empty p shells aren't projected on, so their neighbours' counts and shares take in part of that weight.", "The d shells of U and Pu are wide enough to take in part of the neighbours' states, so their weight in the filled states can be too high.", "These states are calculated without spin–orbit coupling, which would split Tl 6p.", "The remaining notes are on the crystal's structure and ground state.", "A partly filled 5f shell has several states in r²SCAN, and a calculation can end in one that is up to 0.1 eV per atom above the lowest, with another gap and another ranking of the magnetic orders.", "The ground state's moments on uranium and plutonium are the spins alone, without the orbital moments that spin–orbit coupling brings. The real moments on uranium and plutonium, and their order, may be quite different, or they may vanish.", "r²SCAN puts the filled 5f levels of uranium and plutonium too high and the empty ones too low, so the real gap may be much wider than r²SCAN's.", "r²SCAN+rVV10 can choose the wrong magnetic order, or give one to a crystal that really has none."], "caution": "The crystal's structure or ground state is in some doubt; see the notes after the results.", "structure": {"cell": {"a": 7.074, "b": 12.232, "c": 7.709, "beta": 108}, "sites": [["Tl", "4g", 0, 0.1699, 0], ["U", "2c", 0, 0, 0.5], ["Pu", "4h", 0, 0.3353, 0.5], ["S", "4i", 0.2572, 0, 0.2992], ["S", "8j", 0.2278, 0.1627, 0.6957]], "relaxed_in": "r²SCAN+rVV10", "starting_structure": "a calculated one from the Alexandria database"}, "values": {"filled_shells": {"Tl 6s": {"electrons_per_atom": 1.9, "centre_eV": -5.12, "lower_mark_eV": -6.5, "upper_mark_eV": -2.0}, "Tl 6p": {"electrons_per_atom": 0.8, "centre_eV": null, "lower_mark_eV": null, "upper_mark_eV": -2.6}, "U 6d": {"electrons_per_atom": 2.3, "centre_eV": null, "lower_mark_eV": null, "upper_mark_eV": -2.5}, "U 5f": {"electrons_per_atom": 2.8, "centre_eV": -1.25, "lower_mark_eV": -3.1, "upper_mark_eV": -0.2}, "Pu 6d": {"electrons_per_atom": 2.0, "centre_eV": null, "lower_mark_eV": null, "upper_mark_eV": -2.4}, "Pu 5f": {"electrons_per_atom": 5.3, "centre_eV": -0.99, "lower_mark_eV": -2.4, "upper_mark_eV": -0.5}, "S 3p": {"electrons_per_atom": 4.5, "centre_eV": -3.24, "lower_mark_eV": -4.6, "upper_mark_eV": -2.2}}, "shares_within_0.3_eV_of_the_valence_band_top_percent": {"U 5f": 50, "Pu 5f": 28, "S 3p": 12, "Pu 6d": 6, "U 6d": 1, "Tl 6p": 1, "the rest": 2}, "shares_within_0.3_eV_of_the_conduction_band_bottom_percent": {"Pu 5f": 55, "U 5f": 31, "S 3p": 5, "Pu 6d": 4, "Tl 6p": 2, "U 6d": 1, "the rest": 2}, "shares_of_the_highest_filled_state_percent": {"U 5f": 48, "Pu 5f": 26, "S 3p": 18, "Pu 6d": 5, "U 6d": 1, "the rest": 2}, "shares_of_the_lowest_empty_state_percent": {"Pu 5f": 63, "U 5f": 31, "Tl 6p": 3, "S 3p": 1, "Pu 6d": 1, "the rest": 1}, "other_spins_edge_below_the_valence_band_top_eV": 1.47, "other_spins_edge_above_the_conduction_band_bottom_eV": 0.77, "top_and_bottom_have_opposite_spins": false}, "ground_state": {"method": "r²SCAN+rVV10", "program": "our DFT code", "energy_above_hull_meV_per_atom": 56, "magnetic_order": "ferromagnetic"}, "notes_on_the_results": {"notes": ["Part of Tl 6p lies far down, among the s bands, which pull its lower mark down to −12.8 eV, and can pull its centre too, which comes out at −4.86 eV, so neither is given as a value.", "Part of U 6d lies far down, among the s bands, which pull its lower mark down to −13.1 eV, and can pull its centre too, which comes out at −5.13 eV, so neither is given as a value.", "Part of Pu 6d lies far down, among the s bands, which pull its lower mark down to −13.0 eV, and can pull its centre too, which comes out at −5.32 eV, so neither is given as a value.", "The remaining notes are on the crystal's structure and ground state.", "The gap depends on the magnetic order: on the k-points of the final runs in r²SCAN+rVV10, an order with opposed spins at +1.5 meV per U or Pu atom has a gap about 0.5 eV wider than the given order's."]}, "run_times": {"this_property": ["Our DFT code, r²SCAN+rVV10 single point with density of states (11 atoms, 100 k-points, 800-point k-mesh for the density of states, spin-polarised): 2.7 min on 16 vCPUs (Intel Xeon)."]}}